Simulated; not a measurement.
{"formula": "RbNiInBr6", "space_group": "P312", "property": "relaxed structure and formation energy", "method": {"name": "r²SCAN+U+rVV10 (U = 2.4 eV on Ni)", "program": "dft", "known_error": "On oxides and halides with a U in our tests, it missed measured formation enthalpies by 0.03 eV per atom and volumes by 2% on average. Its competing phases and elements may have used any of our builds. Put on one zero, their energies agreed within 0.13 meV per atom in nine of ten, but about one magnetic run in fifty ended in another state."}, "notes": ["A learned potential took the relaxation's first steps, and DFT finished it. No distortion of lower symmetry was looked for, except any that an order of spins or orbitals brings, so the crystal may be unstable against one.", "The hull is built from a list of measured and predicted phases of these elements, in the same method. Most of those were relaxed by a learned potential and then loosely by DFT, which in a few left the potential's cell as it was.", "The energies of the metals with a U, and of O₂, F₂ and Cl₂, each have a shift that is fitted to measured formation enthalpies.", "The formation energy is relative to bcc Rb, Ni's fitted energy, fcc In and solid Br₂.", "Our list of phases has no other structure of this formula, so none was compared.", "In our tests on five chlorides and bromides, the gap in r²SCAN with a U was up to 1.5 eV too narrow.", "r²SCAN+U+rVV10 can choose the wrong magnetic order, or give one to a crystal that really has none."], "caution": "Some of these results are doubtful; see the notes after them.", "structure": {"cell": {"a": 6.743, "c": 7.622}, "sites": [["Rb", "1a", 0, 0, 0], ["Ni", "1d", "1/3", "2/3", 0.5], ["In", "1f", "2/3", "1/3", 0.5], ["Br", "6l", 0.0132, 0.3707, 0.697]], "relaxed_in": "r²SCAN+U+rVV10 (U = 2.4 eV on Ni)", "before_relaxation": {"source": "a calculated one from the Alexandria database", "space_group": "P312", "cell": {"a": 6.872, "c": 7.802}, "sites": [["Rb", "1a", 0, 0, 0], ["Ni", "1d", "1/3", "2/3", 0.5], ["In", "1f", "2/3", "1/3", 0.5], ["Br", "6l", 0.0172, 0.3793, 0.6931]]}}, "values": {"formation_energy_eV_per_atom": -1.095, "energy_above_hull_meV_per_atom": 39, "band_gap_eV": 2.89, "gap_is_direct": false, "least_direct_gap_eV": 3.12, "density_g_per_cm3": 4.09, "volume_Å3_per_atom": 33.34, "magnetic_order": "ferromagnetic", "kind_of_order_is_decided_in_this_method": false, "net_moment_μB_per_formula_unit": 2.0, "dimensions_of_bonding": 3, "is_polar": false, "nearest_neighbours_Å": {"Ni–Br": 2.57, "In–Br": 2.68, "Rb–Br": 3.37}, "neighbours": {"Rb": "6 Br at 3.37 Å [RbBr₆ octahedron, angles 78 to 103°]", "Ni": "6 Br at 2.57 Å [NiBr₆ octahedron, angles 87 to 95°]", "In": "6 Br at 2.68 Å [InBr₆ octahedron, angles 82 to 95°]", "Br": "1 Ni at 2.57 Å, 1 In at 2.68 Å (Ni–Br–In 96°) and 1 Rb at 3.37 Å"}, "shortest_distances_of_other_pairs_Å": {"Ni–In": 3.89}, "lowest_mixture_of_other_formulas": [{"formula": "Rb3In2Br9", "space_group": "P6_3/mmc", "share_of_atoms": 0.518, "formation_energy_eV_per_atom": -1.471, "structure_is_from": "Alexandria"}, {"formula": "NiBr2", "space_group": "R-3m", "share_of_atoms": 0.333, "formation_energy_eV_per_atom": -0.666, "structure_is_from": "the Materials Project"}, {"formula": "InBr3", "space_group": "C2/m", "share_of_atoms": 0.148, "formation_energy_eV_per_atom": -1.007, "structure_is_from": "the Materials Project"}], "energy_above_that_mixture_meV_per_atom": 39}, "notes_on_the_results": {"notes": ["Another state ties with parallel spins, which are shown by convention.", "The lowest orders that were compared lie within 1 meV per magnetic atom of each other, so in this method the crystal would order only below about 10 K, if at all, unless other pairs of spins couple more strongly.", "Through its 6 Br, Ni shares edges with 3 In. Through its 6 Br, In shares edges with 3 Ni. That count leaves out Rb.", "The magnetic order is undecided, since the lowest states are too close to rank with confidence.", "Occupations of the d shells' natural orbitals, out of 1 for each spin, with U = 2.4 eV on Ni: Ni, majority 1.00 × 5 and minority 1.00 × 3, 0.19 × 2.", "The band gap runs from the top of the valence bands at a point near k = (0, 0, 0.27) in the majority spin to the bottom of the conduction bands at a point near k = (0.67, −0.33, 0.25) in the other. The least direct gap within one spin lies at a point near k = (0.57, −0.14, 0.07). Here k is in the reciprocal axes of the conventional cell."]}, "run_times": {"relaxation_and_ground_state": ["The learned potential PET-OMat, first guess at the structure, which DFT may not use (9 atoms): 9 s on 4 vCPUs (AMD EPYC).", "r²SCAN+U+rVV10 single point, 5 runs (9 atoms): from 13 s (48 k-points, light settings) to 44 s (150 k-points, spin-polarised) on 4 vCPUs (Intel Xeon), summing to 1.8 min.", "r²SCAN+U+rVV10 single point, 5 runs (spin-polarised): from 11 s (18 atoms, 24 k-points, light settings) to 35 s (18 atoms, 90 k-points) on 16 vCPUs (Intel Xeon), summing to 94 s.", "r²SCAN+U+rVV10 relaxation (9 atoms, 48 k-points, spin-polarised, 6 steps): 9 s on 16 vCPUs (Intel Xeon).", "r²SCAN+U+rVV10 single point with band energies, 3 runs (9 atoms, 180 k-points, spin-polarised): from 11 s (bands at 7 k-points) to 18 s (bands at 41 k-points) on 16 vCPUs (Intel Xeon), summing to 47 s.", "Together these used 48 vCPU-minutes."]}}